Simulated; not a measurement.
{"material": "amorphous Si₀.₈Ti₀.₂O₁.₂₂N₀.₅₂ on 4H-SiC", "family": "amorphous insulators on GaN and silicon carbide", "design": {"channel": "4H-SiC", "host": "Si", "guest": "Ti", "share": 0.2, "nitrogen": 0.3}, "what": "one cell of amorphous Si₀.₈Ti₀.₂O₁.₂₂N₀.₅₂", "formula": "Ti9N24O54Si36", "method": "Quenched from the melt with the learned potential PET-MAD, which also gave the vibrations, and relaxed with its cell in r²SCAN (our DFT code). The gap with vibrations is from one snapshot, so its difference from the gap at rest is noisy. A gap is at Γ. It passes over one filled level for every 20 anions, and up to as many empty ones that are spread over fewer than ten atoms. The optical permittivity is from r²SCAN in VASP.", "check_against_measurements": {"summary": "Barriers for holes were compared with 18 photoemission values from three groups, mostly of simple oxides on GaN. A change of insulator within one group's values was 0.63 eV off, against 1.03 eV for predicting no change, but among the metal oxides alone it was hardly better than predicting no change. Barriers for electrons failed the same check (1.6 eV off, no better than no change), and oxynitrides, the interface's own dipole and the other properties are unchecked.", "properties": {"barrier for holes": {"bar": "missed, with an error in a change of 0.63 eV, where 0.5 was allowed and predicting no change gives 1.03", "least_change_taken_as_resolved": "0.65 eV"}}, "failed": {"barrier for electrons": "an error in a change of 1.63 eV, against a bar of 0.50 and 1.60 for predicting no change"}}, "known_limit": "Against 12 measured cases on GaN and SiC, ten of this method's conduction edges were within about 0.8 eV, as often high as low. MgO's was about 3 eV too low, and that of an oxide of Al and Ti 1.5 eV too high. So a change in the barrier for electrons between insulators was no better than predicting none.", "caveats": ["By our own rule, a cell is partly crystallised if its cations' strongest Bragg peak is over half a perfect crystal's. Glassy ones have 0.15 to 0.4 of it, and some lie between.", "The hybrid's gaps of these glasses can miss those of real films by about 2 eV either way. Silica's is 9.9 eV against a measured 8.9 (Afanas'ev and Stesmans, 2000), and MgO's barriers on GaN are 2.3 eV for holes and 0.1 for electrons, against a measured 1.2 and 2.8 (Supardan and colleagues, 2019)."], "quench_ps": 13.8, "partly_crystallised": false, "density_g_cm3": 2.583, "optical_permittivity_zz": 3.107, "gap_ev": {"r2scan": 2.769, "hse06": 3.878, "dielectric_dependent_pbe0": 5.303, "dielectric_dependent_pbe0_with_vibrations": 5.302}, "cations": {"Si": {"anions_around": 3.972, "median_bond_angstrom": 1.642}, "Ti": {"anions_around": 4.778, "median_bond_angstrom": 1.952}}, "largest_force_left_ev_angstrom": 0.06, "structure_from_learned_potential": {"lattice_angstrom": [[11.95, 0.0, 0.0], [0.0, 11.95, 0.0], [0.0, 0.0, 11.95]], "sites_fractional": [["O", 0.4749, 0.5496, 0.2478], ["O", 0.2566, 0.2746, 0.5814], ["O", 0.1984, 0.6628, 0.5065], ["Si", 0.4659, 0.0884, 0.848], ["Ti", 0.2668, 0.9026, 0.0657], ["Si", 0.9316, 0.0344, 0.3502], ["Si", 0.1621, 0.3257, 0.4966], ["O", 0.1411, 0.2375, 0.3917], ["N", 0.7541, 0.3924, 0.0047], ["O", 0.0812, 0.7263, 0.9154], ["Si", 0.717, 0.6499, 0.3278], ["Si", 0.7426, 0.8901, 0.2487], ["Ti", 0.6806, 0.8043, 0.0381], ["Si", 0.8874, 0.435, 0.0133], ["O", 0.9851, 0.4084, 0.7363], ["O", 0.8041, 0.0036, 0.3002], ["Si", 0.5403, 0.8342, 0.8266], ["O", 0.1206, 0.0937, 0.7953], ["Si", 0.0204, 0.7779, 0.8048], ["O", 0.4027, 0.9391, 0.1209], ["O", 0.9396, 0.3338, 0.3471], ["Si", 0.4573, 0.4447, 0.9807], ["Si", 0.8457, 0.5743, 0.5208], ["O", 0.5974, 0.6473, 0.3937], ["Si", 0.492, 0.8729, 0.2018], ["Si", 0.469, 0.2026, 0.0806], ["Si", 0.0031, 0.231, 0.4118], ["O", 0.912, 0.4455, 0.1495], ["O", 0.5544, 0.4095, 0.8928], ["N", 0.6617, 0.2651, 0.5046], ["O", 0.3849, 0.177, 0.1861], ["O", 0.1134, 0.7647, 0.2275], ["Si", 0.0794, 0.0893, 0.1681], ["O", 0.8957, 0.7274, 0.8022], ["O", 0.1848, 0.3347, 0.8106], ["N", 0.5284, 0.7543, 0.1225], ["O", 0.3963, 0.9013, 0.5234], ["Si", 0.9966, 0.0393, 0.7943], ["O", 0.4379, 0.7718, 0.9076], ["N", 0.5566, 0.1775, 0.3277], ["N", 0.9776, 0.6125, 0.5312], ["O", 0.6823, 0.6104, 0.1961], ["Si", 0.3022, 0.4042, 0.8009], ["Si", 0.6296, 0.2964, 0.3709], ["Si", 0.058, 0.6022, 0.9661], ["Si", 0.4214, 0.7063, 0.0237], ["N", 0.607, 0.1718, 0.1033], ["Ti", 0.4269, 0.5092, 0.6053], ["O", 0.7935, 0.8617, 0.126], ["O", 0.3683, 0.251, 0.404], ["N", 0.4841, 0.5739, 0.0351], ["O", 0.3398, 0.1107, 0.7905], ["O", 0.3712, 0.038, 0.3506], ["O", 0.0152, 0.9096, 0.828], ["Si", 0.8228, 0.6349, 0.8721], ["O", 0.2358, 0.5994, 0.285], ["Si", 0.5514, 0.6113, 0.1557], ["Si", 0.9602, 0.2014, 0.9857], ["Ti", 0.7336, 0.28, 0.0959], ["O", 0.7566, 0.662, 0.5794], ["N", 0.5696, 0.1723, 0.8054], ["O", 0.1139, 0.5949, 0.0905], ["N", 0.5978, 0.7541, 0.7343], ["O", 0.1163, 0.5147, 0.8818], ["O", 0.5797, 0.4275, 0.3958], ["Si", 0.9254, 0.3549, 0.6258], ["O", 0.9302, 0.1143, 0.8852], ["O", 0.4064, 0.3204, 0.7728], ["N", 0.6116, 0.946, 0.2269], ["N", 0.9999, 0.1286, 0.2711], ["N", 0.8204, 0.4427, 0.5777], ["O", 0.0038, 0.9168, 0.3488], ["Si", 0.6642, 0.6453, 0.6836], ["O", 0.742, 0.5775, 0.7815], ["N", 0.4577, 0.135, 0.5881], ["N", 0.028, 0.3117, 0.539], ["Si", 0.1226, 0.8849, 0.2882], ["Si", 0.0845, 0.6715, 0.5778], ["O", 0.7541, 0.7812, 0.3265], ["O", 0.1971, 0.449, 0.45], ["Si", 0.8591, 0.1157, 0.5972], ["O", 0.9361, 0.0348, 0.6749], ["O", 0.6339, 0.3308, 0.7042], ["N", 0.9846, 0.3385, 0.9511], ["O", 0.454, 0.3382, 0.0661], ["O", 0.73, 0.0715, 0.6052], ["Si", 0.235, 0.0243, 0.8064], ["Si", 0.4154, 0.16, 0.3174], ["O", 0.0912, 0.7449, 0.6906], ["Ti", 0.6151, 0.1724, 0.6298], ["Si", 0.1937, 0.6679, 0.1735], ["Si", 0.0658, 0.3935, 0.8437], ["Si", 0.5075, 0.5463, 0.3796], ["N", 0.3908, 0.5633, 0.4559], ["N", 0.5754, 0.5432, 0.6265], ["N", 0.7261, 0.3055, 0.2643], ["Ti", 0.3969, 0.9918, 0.6494], ["Si", 0.253, 0.5683, 0.4183], ["O", 0.4543, 0.3645, 0.5664], ["N", 0.1549, 0.9719, 0.1741], ["Si", 0.3853, 0.2495, 0.5414], ["N", 0.9184, 0.5639, 0.9553], ["N", 0.2927, 0.7364, 0.0863], ["O", 0.4259, 0.8323, 0.3133], ["O", 0.7402, 0.6941, 0.9645], ["O", 0.336, 0.4579, 0.9222], ["Si", 0.5404, 0.3099, 0.8026], ["Ti", 0.845, 0.4231, 0.2833], ["O", 0.8588, 0.1915, 0.0747], ["O", 0.2214, 0.8837, 0.3808], ["O", 0.3075, 0.5017, 0.7057], ["Ti", 0.6629, 0.4099, 0.5751], ["O", 0.4325, 0.1223, 0.9774], ["O", 0.0738, 0.1492, 0.0496], ["Si", 0.3539, 0.9126, 0.3975], ["Ti", 0.6574, 0.1093, 0.2337], ["O", 0.8599, 0.238, 0.657], ["O", 0.6233, 0.8859, 0.9311], ["N", 0.4821, 0.9588, 0.7822], ["O", 0.2542, 0.9474, 0.6966], ["O", 0.2426, 0.9589, 0.9283], ["N", 0.8097, 0.5573, 0.3775], ["N", 0.9201, 0.118, 0.4649]]}, "structure_after_r2scan": {"lattice_angstrom": [[11.902, 0.057, 0.15], [0.057, 11.921, -0.077], [0.15, -0.077, 11.972]], "sites_fractional": [["O", 0.4803, 0.546, 0.2452], ["O", 0.2548, 0.2736, 0.5818], ["O", 0.1983, 0.6605, 0.5043], ["Si", 0.4655, 0.0899, 0.8493], ["Ti", 0.267, 0.8998, 0.0664], ["Si", 0.9294, 0.0354, 0.3507], ["Si", 0.164, 0.3224, 0.4934], ["O", 0.1452, 0.2319, 0.3895], ["N", 0.7483, 0.3916, 0.999], ["O", 0.0771, 0.7271, 0.9169], ["Si", 0.718, 0.649, 0.3251], ["Si", 0.7452, 0.889, 0.2466], ["Ti", 0.6797, 0.8111, 0.0384], ["Si", 0.882, 0.4342, 0.0084], ["O", 0.9863, 0.4111, 0.7339], ["O", 0.8033, 0.0029, 0.2999], ["Si", 0.5413, 0.8374, 0.8292], ["O", 0.1196, 0.0941, 0.7978], ["Si", 0.0177, 0.7771, 0.8067], ["O", 0.4015, 0.9381, 0.1222], ["O", 0.9456, 0.335, 0.3455], ["Si", 0.4553, 0.4448, 0.9819], ["Si", 0.8459, 0.5733, 0.5175], ["O", 0.5977, 0.6457, 0.3923], ["Si", 0.4925, 0.8734, 0.2007], ["Si", 0.4715, 0.2037, 0.0821], ["Si", 0.0055, 0.2292, 0.409], ["O", 0.9029, 0.4365, 0.1447], ["O", 0.5529, 0.4124, 0.8904], ["N", 0.6628, 0.2657, 0.5055], ["O", 0.3883, 0.179, 0.1897], ["O", 0.1149, 0.7651, 0.2303], ["Si", 0.0795, 0.0904, 0.1665], ["O", 0.8917, 0.7299, 0.8068], ["O", 0.1856, 0.3348, 0.8096], ["N", 0.5299, 0.754, 0.121], ["O", 0.395, 0.8999, 0.5234], ["Si", 0.9959, 0.0391, 0.7936], ["O", 0.4387, 0.7751, 0.9106], ["N", 0.5599, 0.1736, 0.3298], ["N", 0.9775, 0.6113, 0.528], ["O", 0.6855, 0.6098, 0.1937], ["Si", 0.3015, 0.4066, 0.8046], ["Si", 0.6304, 0.294, 0.3731], ["Si", 0.054, 0.6034, 0.9677], ["Si", 0.4234, 0.7056, 0.0238], ["N", 0.6101, 0.1735, 0.1036], ["Ti", 0.4242, 0.5108, 0.6052], ["O", 0.7989, 0.8602, 0.1235], ["O", 0.372, 0.2539, 0.4065], ["N", 0.4858, 0.5737, 0.0344], ["O", 0.3385, 0.1132, 0.797], ["O", 0.372, 0.0391, 0.3535], ["O", 0.0135, 0.9096, 0.827], ["Si", 0.8186, 0.635, 0.8727], ["O", 0.2362, 0.5959, 0.282], ["Si", 0.555, 0.6108, 0.153], ["Si", 0.9603, 0.2011, 0.9848], ["Ti", 0.7348, 0.2845, 0.097], ["O", 0.7546, 0.6607, 0.5777], ["N", 0.5687, 0.1735, 0.8037], ["O", 0.1101, 0.5965, 0.0909], ["N", 0.6012, 0.756, 0.737], ["O", 0.1135, 0.5149, 0.8819], ["O", 0.579, 0.4252, 0.3967], ["Si", 0.9261, 0.3561, 0.6249], ["O", 0.927, 0.1129, 0.8867], ["O", 0.4059, 0.3216, 0.7744], ["N", 0.6144, 0.9445, 0.2196], ["N", 0.9985, 0.1293, 0.2716], ["N", 0.8215, 0.4422, 0.575], ["O", 0.0021, 0.9176, 0.349], ["Si", 0.6647, 0.6446, 0.685], ["O", 0.7429, 0.5762, 0.7799], ["N", 0.4575, 0.1335, 0.5882], ["N", 0.0286, 0.3113, 0.5355], ["Si", 0.1234, 0.8866, 0.2893], ["Si", 0.0828, 0.67, 0.5763], ["O", 0.7541, 0.781, 0.3246], ["O", 0.1994, 0.4455, 0.4466], ["Si", 0.8605, 0.1175, 0.5993], ["O", 0.9393, 0.0369, 0.6739], ["O", 0.6351, 0.3309, 0.7031], ["N", 0.9826, 0.3373, 0.9471], ["O", 0.4545, 0.3389, 0.0663], ["O", 0.7313, 0.0717, 0.6081], ["Si", 0.2351, 0.0256, 0.8109], ["Si", 0.4179, 0.16, 0.3195], ["O", 0.0886, 0.7408, 0.6915], ["Ti", 0.6144, 0.1719, 0.6298], ["Si", 0.1932, 0.6662, 0.1732], ["Si", 0.0645, 0.3938, 0.8409], ["Si", 0.5089, 0.5444, 0.377], ["N", 0.3909, 0.5615, 0.454], ["N", 0.5725, 0.5448, 0.6285], ["N", 0.7282, 0.3045, 0.2664], ["Ti", 0.3989, 0.9899, 0.6493], ["Si", 0.2541, 0.5651, 0.415], ["O", 0.4538, 0.3646, 0.5702], ["N", 0.156, 0.9722, 0.1743], ["Si", 0.3854, 0.2497, 0.5435], ["N", 0.9135, 0.5648, 0.9561], ["N", 0.2926, 0.7348, 0.0867], ["O", 0.428, 0.8325, 0.3135], ["O", 0.7303, 0.6935, 0.9642], ["O", 0.3327, 0.4581, 0.9273], ["Si", 0.54, 0.3113, 0.802], ["Ti", 0.8464, 0.4197, 0.2847], ["O", 0.8588, 0.1933, 0.0765], ["O", 0.2206, 0.8873, 0.3816], ["O", 0.308, 0.5052, 0.7115], ["Ti", 0.6637, 0.4113, 0.5765], ["O", 0.4348, 0.1217, 0.9805], ["O", 0.0735, 0.1488, 0.0481], ["Si", 0.3533, 0.9136, 0.3983], ["Ti", 0.6607, 0.1088, 0.2301], ["O", 0.8605, 0.2404, 0.6594], ["O", 0.6219, 0.8918, 0.9325], ["N", 0.4827, 0.9601, 0.7825], ["O", 0.2563, 0.949, 0.6994], ["O", 0.2417, 0.9588, 0.9307], ["N", 0.8105, 0.5567, 0.3751], ["N", 0.9184, 0.1201, 0.4651]]}, "run_times": ["r²SCAN and HSE06 on the channel's crystal in our DFT code (8 atoms): 8 s on 16 vCPUs (Intel Xeon).", "melt, quench and vibrations of the glass with PET-MAD, 6 runs (123 atoms): 1,747 to 1,955 s each on 4 vCPUs (AMD EPYC).", "r²SCAN relaxation of the glass in our DFT code, 6 runs (123 atoms): 165 to 798 s each on 16 vCPUs (Intel Xeon).", "levels of the glass in our DFT code, once with HSE06 and twice with dielectric-dependent PBE0, 6 runs (123 atoms): 426 to 1,666 s each on 16 vCPUs (Intel Xeon).", "melt and quench of the insulator on the channel with PET-MAD, 10 runs (288 atoms): 859 to 1,303 s each on 16 vCPUs (AMD EPYC, Intel Xeon).", "r²SCAN relaxation of the stack in our DFT code, 10 runs (384 atoms): 230 to 464 s each on 16 vCPUs (Intel Xeon)."]}